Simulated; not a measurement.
{"formula": "La4AgSnO", "space_group": "Cmcm", "property": "relaxed structure and formation energy", "method": {"name": "r²SCAN", "program": "dft", "known_error": "On alloys and other crystals with few anions or none in our tests, it missed measured formation enthalpies by 0.05 eV per atom and volumes by 1.5% on average. Its competing phases and elements may have used any of our builds. Put on one zero, their energies agreed within 0.13 meV per atom in nine of ten, but about one magnetic run in fifty ended in another state."}, "notes": ["A learned potential took the relaxation's first steps, and DFT finished it. No distortion of lower symmetry was looked for, except any that an order of spins or orbitals brings, so the crystal may be unstable against one.", "The values with spin–orbit coupling rest on a further run, with no atom moved. All the others leave it out.", "The hull is built from a list of measured and predicted phases of these elements, in the same method. Most of those were relaxed by a learned potential and then loosely by DFT, which in a few left the potential's cell as it was.", "In our tests the cohesive energies of 22 transition metals missed by 0.4 eV per atom on average, and a compound carries its elements' errors in proportion.", "The states at the Fermi level are averaged over about 0.1 eV.", "A label such as La1 counts that element's sites, in the structure's order.", "Our list of phases has no other structure of this formula, so none was compared."], "values": {"formation_energy_eV_per_atom": -1.213, "energy_above_hull_meV_per_atom": 63, "cohesive_energy_eV_per_atom": 4.74, "band_gap_eV": 0.0, "states_at_fermi_level_per_eV_per_atom": 0.49, "unenhanced_sommerfeld_coefficient_mJ_per_K2_per_mol_of_atoms": 1.15, "density_g_per_cm3": 6.53, "volume_Å3_per_atom": 29.0, "magnetic_order": "none", "formation_energy_with_spin_orbit_eV_per_atom": -1.215, "band_gap_with_spin_orbit_eV": 0.0, "states_at_fermi_level_with_spin_orbit_per_eV_per_atom": 0.49, "dimensions_of_bonding": 3, "is_polar": false, "nearest_neighbours_Å": {"La–O": 2.46, "La–Ag": 3.02, "La–Sn": 3.21}, "neighbours": {"La1": "3 Ag (1 at 3.02 and 2 at 3.63 Å), 1 O at 3.40 Å, 2 Sn at 3.58 Å and 6 La (2 at 4.01 and 4 at 4.04 Å)", "La2": "1 O at 2.68 Å, 3 Sn (1 at 3.21 and 2 at 3.52 Å), 2 Ag at 3.54 Å and 4 La at 3.78 Å", "La3": "2 O at 2.46 Å (180° apart), 2 Ag at 3.28 Å, 2 Sn at 3.38 Å and 6 La (2 at 3.47, 2 at 3.48 and 2 at 3.78 Å)", "Ag": "9 La at 3.02 to 3.63 Å", "Sn": "9 La at 3.21 to 3.58 Å", "O": "6 La (4 at 2.46, 1 at 2.68 and 1 at 3.40 Å) [OLa₆ octahedron, uneven bonds, angles 86 to 94°]"}, "lowest_mixture_of_other_formulas": [{"formula": "La5Sn3O", "space_group": "I4/mcm", "share_of_atoms": 0.429, "formation_energy_eV_per_atom": -1.433, "structure_is_by_analogy": true}, {"formula": "La2Ag", "space_group": "Pnma", "share_of_atoms": 0.381, "formation_energy_eV_per_atom": -0.181, "structure_is_by_analogy": true}, {"formula": "La2O3", "space_group": "P-3m1", "share_of_atoms": 0.159, "formation_energy_eV_per_atom": -3.683, "structure_is_from": "the Materials Project"}, {"formula": "LaAg", "space_group": "Pnma", "share_of_atoms": 0.032, "formation_energy_eV_per_atom": -0.268, "structure_is_by_analogy": true}], "energy_above_that_mixture_meV_per_atom": 63}, "structure": {"cell": {"a": 6.939, "b": 16.809, "c": 6.961}, "sites": [["La", "4c", 0, 0.059, 0.25], ["La", "4c", 0, 0.4207, 0.25], ["La", "8d", 0.25, 0.25, 0], ["Ag", "4c", 0, 0.8795, 0.25], ["Sn", "4c", 0, 0.6115, 0.25], ["O", "4c", 0, 0.2612, 0.25]], "relaxed_in": "r²SCAN", "before_relaxation": {"source": "a calculated one from the Alexandria database", "space_group": "Cmcm", "cell": {"a": 6.939, "b": 16.819, "c": 6.969}, "sites": [["La", "4c", 0, 0.0625, 0.25], ["La", "4c", 0, 0.4209, 0.25], ["La", "8d", 0.25, 0.25, 0], ["Ag", "4c", 0, 0.8808, 0.25], ["Sn", "4c", 0, 0.6113, 0.25], ["O", "4c", 0, 0.2572, 0.25]]}}, "notes_on_the_results": {"notes": ["The formation energy is relative to double hcp La, fcc Ag, grey Sn and O₂ molecules.", "No lower state came from starting with parallel spins."]}, "run_times": {"relaxation_and_ground_state": ["The learned potential PET-MAD, first guess at the structure, which DFT may not use (14 atoms): 14 s on 4 vCPUs (Intel Xeon).", "r²SCAN single point, 2 runs (14 atoms): 37 s (90 k-points, light settings) and 93 s (36 k-points, spin-polarised) on 4 vCPUs (Intel Xeon).", "r²SCAN single point, 3 runs (14 atoms): from 9 s to 29 s (both of those: 90 k-points, spin-polarised, light settings) on 16 vCPUs, summing to 53 s.", "r²SCAN relaxation (14 atoms, 120 k-points, 6 steps): 40 s on 16 vCPUs (Intel Xeon).", "r²SCAN single point with band energies (14 atoms, 120 k-points, bands at 128 k-points): 39 s on 16 vCPUs (Intel Xeon).", "r²SCAN single point with density of states (14 atoms, 75 k-points, 600-point k-mesh for the density of states): 33 s on 16 vCPUs (Intel Xeon).", "r²SCAN+SOC single point with density of states (14 atoms, 75 k-points, 600-point k-mesh for the density of states): 99 s on 16 vCPUs (AMD EPYC).", "Together these used 80 vCPU-minutes."]}}